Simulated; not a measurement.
{"step": "Ge• + H₂O → Ge–OH + H", "site": "a dangling bond on Ge, backed by three Ge", "place": "0.7 Å into the Ge from interface 1, Ge(001) under SiO₂", "stack": "SiO₂ on Ge(001)", "series": ["a molecule that passivates one dangling bond and frees an H atom (at H97, a dangling bond on Ge, backed by three Ge) in a stack of SiO₂ on Ge(001), by the molecule", "the step X• + H₂O → X–OH + H (X is the site's own atom), at the dangling bonds in a stack of SiO₂ on Ge(001)"], "model": "The clean cell has 201 atoms and is 11.4 × 11.4 Å in the plane. It repeats 17 Å of Ge and 12 Å of amorphous SiO₂, with no vacuum. In the plane the Ge has r²SCAN's lattice constant (a = 5.677 Å). The film is one small, fully bonded network of about 2.2 g/cm³, which stands in for the glass. The channel's atoms with one, two and three bonds to O number 2, 5 and 0 at interface 1, and 2, 6 and 0 at interface 2. The cell is one of 48 networks that were annealed by switching bonds under a model of springs, with four H atoms on chosen sorts of site. The learned potential PET-MAD relaxed the lowest, and r²SCAN chose among eight for a low energy, a clean gap, a small field in the channel and a usual density. The cell was aged until 47 anneals and pushes with PET-MAD proposed nothing that r²SCAN put 0.01 eV lower. r²SCAN then relaxed its atoms and its period. A real interface has many local structures, and this is only one.", "method": "Plane-wave PAW DFT in our DFT code, with waves that fade out about a cutoff of 510 eV and end at 561, the one k-point (¼, ¼, ¼) and 0.01 eV of Gaussian smearing. A model of springs sketched routes for this step, with its possible partners and the sides from which they meet. PET-MAD and another learned potential followed those, and proposed 8 routes. The meta-GGA r²SCAN took a single point at each one's top, and relaxed the ends of the lowest 5, with all atoms free in a fixed lattice. It ran a climbing-image nudged elastic band of five inner images on 2 of them, and the one with about the lowest top is given, with a preference for the named bonds and for low ends. The screened hybrid HSE06 then relaxed that route's ends and band again. The values in the double range-separated hybrid HISS and the long-range corrected hybrid LC-ωPBE are single points on HSE06's structures. The values in r²SCAN+rVV10 and the GGA RPBE are single points on r²SCAN's structures. The periodic images of each stage's fitted dipole are removed by this study's own model of layered dielectrics. Every functional's start, top and end were solved with a search for lower electronic states. This is one step at one site of one model, and another mechanism can be lower. The energies have no vibrations, tunnelling or temperature.", "known_errors": "Against 10 measured activation energies of H₂'s reaction with dangling bonds and of the H's loss, with zero-point terms, HSE06 was 0.35 eV off on average (16% of their size). That missed our marks, but beat predicting no change between like cases. The others' mean misses were: HISS 0.36 eV (17%), r²SCAN 0.39 eV (18%). At the Si and Ge of a channel, its barriers counted from H₂ in the gas were on average 0.33 eV too low (21%), and its energies to free an H atom 0.48 eV too high (18%). Some of the measured barriers count from H₂ dissolved in the oxide, which could move that first error by 0.1 eV (6%) either way. Those are all in Si, SiGe, SiC or SiO₂, and no other material's, passivant's or step's energy was checked. In 162 cases drawn at random, a wider search from another seed found a top over 0.1 eV lower in r²SCAN for 11, by up to 1.05 eV (65% of its barrier). In 124 cases, VASP's r²SCAN barrier on the same structures differed by 0.01 eV on average (0.9%). A site alone was relaxed once from the clean stack's structure, with no search for lower forms. ", "notes": ["In HSE06 and r²SCAN the H that is given off ends bonded to Ge91, and not as a free atom.", "In HSE06 and r²SCAN the program warned that an end may lie above its minimum, which would make the barrier from it too low.", "In HSE06 the path passes a well of at least 0.35 eV, so it is more than one step, and only one of its tops was climbed.", "In HSE06 the path dips at least 0.12 eV under its end on that side of the top, so the barrier from that dip is higher.", "In r²SCAN the path passes a well of at least 0.34 eV, so it is more than one step, and only one of its tops was climbed.", "In r²SCAN the path dips at least 0.34 eV under its end on that side of the top, so the barrier from that dip is higher.", "In HSE06, HISS, r²SCAN, r²SCAN+rVV10 and RPBE the start has a hole in the stack's own bands, or on atoms further from the site. Its energy then may depend on this thin cell, so no barrier or reaction energy uses it.", "In HSE06, HISS and LC-ωPBE the end has spin or a change of bonds elsewhere in the stack. Its energy then depends on this thin cell, so no barrier or reaction energy uses it.", "In LC-ωPBE the start has spin or a change of bonds elsewhere in the stack. Its energy then depends on this thin cell, so no barrier or reaction energy uses it.", "In r²SCAN, r²SCAN+rVV10 and RPBE the end has a hole in the stack's own bands, or on atoms further from the site. Its energy then may depend on this thin cell, so no barrier or reaction energy uses it."], "conventions": "The reaction energy is the end's less the start's. Each is this route's own local minimum, with the reactants or the products side by side, and their lowest form can lie well under it. Atoms keep their numbers in the clean stack, but for added ones and the site's own H, which follow those, and z runs across the layers. Each near atom is given in one periodic image, so a bond may cross the cell's edge. An IAO charge is an atom's charge in our DFT code's intrinsic atomic orbitals.", "bonds_in_HSE06": {"broken": ["Ge81–Ge91", "O202–H204"], "formed": ["Ge91–H204", "Ge92–O202"]}, "paths": {"HSE06": {"distance_along_it_angstrom": [0.0, 4.57, 8.58, 13.24, 15.96, 19.19, 21.43], "uncorrected_energy_eV": [0.0, 0.42, 0.37, 0.08, 2.19, 1.29, 1.41], "lengths_angstrom": {"Ge81–Ge91": [2.5, 2.49, 2.46, 2.47, 2.47, 2.44, 3.36], "Ge91–H204": [8.39, 5.38, 4.61, 4.43, 3.44, 2.89, 1.55], "Ge92–O202": [5.39, 3.43, 2.4, 2.11, 1.77, 1.78], "O202–H204": [0.96, 0.96, 0.96, 0.97, 1.58, 2.6, 2.95]}}, "r²SCAN": {"distance_along_it_angstrom": [0.0, 5.01, 7.97, 13.06, 15.73, 18.27, 21.54], "uncorrected_energy_eV": [0.0, 0.45, 0.45, 0.25, 2.22, 1.12, 1.47], "lengths_angstrom": {"Ge81–Ge91": [2.5, 2.48, 2.47, 2.47, 2.47, 2.45, 3.31], "Ge91–H204": [8.24, 5.06, 4.76, 4.39, 3.42, 3.07, 1.54], "Ge92–O202": [5.44, 3.05, 2.35, 2.35, 2.12, 1.79, 1.78], "O202–H204": [0.96, 0.96, 0.97, 0.97, 1.56, 2.62, 2.94]}}}, "hydrogen's_vibrations_in_r²SCAN": {"moving_atoms_with_all_others_held": ["H204"], "harmonic_modes_per_cm": {"start": [385, 1129, 3691], "top": ["908i", 592, 1639], "end": [679, 762, 2046]}, "zero_point_energy_to_add_eV": {"barrier": {"H": -0.184, "D": -0.13}, "reverse_barrier": {"H": -0.078, "D": -0.055}, "reaction_energy": {"H": -0.107, "D": -0.075}}}, "electrons_in_HSE06": {"gap of Ge, eV": 0.67, "start": {"iao_charges": {"O202": -0.79, "H203": 0.4, "H204": 0.39, "Ge92": -0.03}, "hirshfeld_spins": {"Ge69": 0.03, "Ge92": 0.03, "Ge89": 0.03, "Ge95": 0.03}}, "top": {"iao_charges": {"O202": -0.64, "H203": 0.38, "H204": 0.1, "Ge92": 0.23}, "hirshfeld_spins": {"O202": 0.47, "H204": 0.14, "Ge92": 0.12, "Ge83": 0.11}, "localised orbitals over the valence edge of Ge": [{"eV": 0.88, "spin": "down", "filling": 0.0, "largest_shares": {"O202": 0.24, "H204": 0.1, "Ge83": 0.1, "Ge92": 0.07}}]}, "end": {"iao_charges": {"O202": -0.77, "H203": 0.39, "H204": -0.07, "Ge92": 0.47}, "hirshfeld_spins": {"Ge81": 0.38, "Ge90": 0.06}}}, "ends_in_HSE06": {"start": [{"atom": "O202", "bonds_angstrom": {"H203": 0.96, "H204": 0.96}, "bond_angles_degrees": [105.0]}, {"atom": "H203", "bonds_angstrom": {"O202": 0.96}}, {"atom": "H204", "bonds_angstrom": {"O202": 0.96}}, {"atom": "Ge92", "bonds_angstrom": {"Ge83": 2.533, "Ge84": 2.542, "Ge91": 2.585}, "bond_angles_degrees": [90.6, 93.8, 95.9]}], "end": [{"atom": "O202", "bonds_angstrom": {"H203": 0.964, "Ge92": 1.776}, "bond_angles_degrees": [111.1]}, {"atom": "H203", "bonds_angstrom": {"O202": 0.964}}, {"atom": "H204", "bonds_angstrom": {"Ge91": 1.547}}, {"atom": "Ge92", "bonds_angstrom": {"O202": 1.776, "Ge84": 2.447, "Ge83": 2.46, "Ge91": 2.47}, "bond_angles_degrees": [88.8, 98.2, 105.6, 110.0, 120.4, 128.1]}]}, "near_atoms_in_HSE06_angstrom": {"start": {"H204": [1.65, 3.63, 3.43], "O202": [1.52, 3.31, 2.54], "Ge92": [-0.05, -0.4, -1.05], "H203": [0.6, 3.51, 2.34], "O196": [0.39, 2.09], "O195": [2.17, 2.03, -0.06], "O166": [-1.61, -1.49, 2.02], "Si109": [2.76, 1.02, 1.07], "O136": [3.34, -0.24, 0.22], "Ge83": [-1.0, 1.27, -2.7], "Ge91": [-1.94, -1.61], "O180": [-2.68, 0.9, 2.03], "O201": [-0.52, 0.52, 3.42], "Ge84": [1.63, -1.34, -2.7], "O172": [-2.91, -2.35, -0.12], "O137": [-2.47, 2.96, 0.33], "Ge89": [-2.72, 2.52, -1.38], "O171": [-3.89, 1.25, -1.07], "Si120": [-3.21, 2.37, 1.65], "Ge93": [3.11, 2.87, -1.32], "O154": [4.01, 1.63, 1.86], "Ge81": [-1.1, -4.1, -2.79], "Ge88": [-3.8, -1.4, -3.05], "O158": [1.79, 0.71, 4.72], "Si126": [-0.18, -5.08, 1.26], "Ge96": [-5.07, 0.08, -1.62], "O176": [0.02, 5.34, -0.03], "O170": [-5.47, -0.75, -0.13], "O134": [-0.77, 5.39, 2.49], "Si128": [1.95, 1.64, 6.03], "Si121": [-0.78, -5.46, 4.04], "O174": [2.71, -5.35, 3.73], "O163": [2.45, 3.14, 5.68], "Si105": [1.85, -5.08, 5.07], "O159": [0.49, 5.41, 4.89], "Si123": [3.39, 4.26, 6.36]}, "top, those over 0.1 Å from the start": {"H204": [0.0, 0.0, 0.0], "O202": [0.5, -1.47, 0.28], "Ge92": [-0.17, -0.58, -1.51], "H203": [1.44, -1.23, 0.39], "O196": [1.65, 0.7, 2.21], "O166": [-1.5, 2.11], "O136": [3.17, -0.33, 0.41], "Ge83": [-1.06, 1.41, -2.75], "Ge91": [-2.08, -2.18, -1.66], "Ge84": [1.73, -1.4, -2.82], "O158": [1.71, 0.77, 4.81], "O170": [-5.6, -0.61, -0.1], "O134": [-0.67, 5.4, 2.56], "Si128": [1.91, 1.73, 6.1], "O174": [2.57, -5.34, 3.68], "O159": [0.44, 5.5, 5.05]}, "end, those over 0.1 Å from the start": {"H204": [-2.74, -0.05, -0.53], "O202": [0.13, 0.19, 0.1], "Ge92": [-0.12, -0.46, -1.54], "H203": [0.43, 1.11, 0.06], "O196": [1.83, 0.62, 2.3], "O136": [3.25, -0.35, 0.32], "Ge83": [-1.14, 1.37, -2.83], "Ge91": [-2.38, -1.4, -1.19], "Ge84": [1.74, -1.43, -2.79], "O172": [-3.01, -2.54, 0.0], "O137": [-2.39, 2.84, 0.29], "Ge89": [-2.8, 2.56, -1.42], "O171": [-4.28, 1.62, -1.26], "O154": [4.17, 1.58, 1.74], "Ge88": [-3.92, -1.33, -3.05], "O158": [1.73, 0.65, 4.88], "Ge96": [-5.24, 0.21], "O170": [-5.54, -0.62, -0.17]}}, "other_routes_in_r²SCAN": ["Its top lies 0.26 eV under the given one's, and in it Ge83–Ge92 also breaks."], "run_times": ["r²SCAN relaxation in our DFT code (201 atoms): 65 s on 16 vCPUs (AMD EPYC).", "r²SCAN single point with a search for lower states in our DFT code, 2 runs (200 to 201 atoms): 143 to 298 s each on 16 vCPUs (AMD EPYC, Intel Xeon).", "sketches of the reaction's routes from a model of springs: 4 s on 2 vCPUs (AMD EPYC).", "searches for saddles and their ends with a learned potential, and not DFT (203 atoms): 105 s on one shared H100.", "r²SCAN single point in our DFT code, 8 runs (203 atoms): 109 to 352 s each on 16 vCPUs (AMD EPYC, Intel Xeon).", "r²SCAN relaxation of a reaction's end in our DFT code, 10 runs (200 to 203 atoms): 230 to 1,058 s each on 16 vCPUs (AMD EPYC, Intel Xeon).", "search of the reaction's routes with the learned potential PET-MAD (203 atoms): 717 s on 16 vCPUs (Intel Xeon).", "r²SCAN relaxation of a reaction's end in our DFT code, 5 runs (203 atoms): 19 to 44 s each on one H100.", "r²SCAN elastic band in our DFT code, 2 runs (203 atoms): 209 to 266 s each on one H100.", "r²SCAN single point with a search for lower states in our DFT code, 3 runs (203 atoms): 15 to 21 s each on one H100.", "HSE06 relaxation in our DFT code (201 atoms): 404 s on 16 vCPUs (AMD EPYC).", "HSE06 single point with a search for lower states in our DFT code (201 atoms): 45 s on one H200.", "HSE06 relaxation of a reaction's end in our DFT code, 3 runs (200 to 203 atoms): 25 to 33 s each on one H100.", "HSE06 elastic band in our DFT code (203 atoms): 733 s on one H100.", "HSE06 single point with a search for lower states in our DFT code, 4 runs (200 to 203 atoms): 44 to 59 s each on one H100.", "HISS single point with a search for lower states in our DFT code, 4 runs (200 to 203 atoms): 54 to 118 s each on one H100.", "HISS single point with a search for lower states in our DFT code (201 atoms): 64 s on one H200.", "RPBE single point with a search for lower states in our DFT code, 3 runs (203 atoms): 14 to 18 s each on one H100.", "RPBE single point with a search for lower states in our DFT code, 2 runs (200 to 201 atoms): 133 to 206 s each on 16 vCPUs (AMD EPYC, Intel Xeon).", "r²SCAN+rVV10 single point with a search for lower states in our DFT code, 3 runs (203 atoms): 15 to 22 s each on one H100.", "r²SCAN+rVV10 single point with a search for lower states in our DFT code, 2 runs (200 to 201 atoms): 308 to 359 s each on 16 vCPUs (AMD EPYC 9755, Intel Xeon).", "LC-ωPBE single point with a search for lower states in our DFT code, 5 runs (200 to 203 atoms): 75 to 128 s each on one H100.", "r²SCAN displacements of hydrogen in our DFT code, 3 runs (203 atoms): 572 to 817 s each on 16 vCPUs (Intel Xeon)."]}